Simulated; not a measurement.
{"formula": "Ca2Ir4AlSi3", "space_group": "P-4m2", "property": "Mössbauer parameters", "of": {"nucleus": "193Ir"}, "method": {"name": "r²SCAN", "program": "dft", "known_error": "These runs use's own PAW data, which differ from the ground state's."}, "notes": ["Spin–orbit coupling is left out, which can move the gradients at and beside Ir. In our tests it moved some heavy elements' by next to nothing, and Bi's in Bi₂Se₃ by over half."], "values": {"sites": {"Ir1": {"isomer_shift_mm_per_s": 0.12, "quadrupole_splitting_mm_per_s": 3.2, "Vzz_1e21_V_per_m2": 20.7, "asymmetry": 0, "Vzz_axis": "along c"}, "Ir2": {"isomer_shift_mm_per_s": 0.12, "quadrupole_splitting_mm_per_s": 3.25, "Vzz_1e21_V_per_m2": 21.1, "asymmetry": 0, "Vzz_axis": "along c"}, "Ir3": {"isomer_shift_mm_per_s": 1.6, "quadrupole_splitting_mm_per_s": -2.95, "Vzz_1e21_V_per_m2": -17.9, "asymmetry": 0.65, "Vzz_axis": "along c (towards a neighbouring Si)"}}, "mean_isomer_shift_mm_per_s": 0.86}, "structure": {"cell": {"a": 4.096, "c": 10.092}, "sites": [["Ca", "2g", 0, 0.5, 0.247], ["Ir", "1a", 0, 0, 0], ["Ir", "1b", 0.5, 0.5, 0], ["Ir", "2g", 0, 0.5, 0.6358], ["Al", "1c", 0.5, 0.5, 0.5], ["Si", "1d", 0, 0, 0.5], ["Si", "2g", 0, 0.5, 0.8757]], "relaxed_in": "r²SCAN", "starting_structure": "a calculated one from the Alexandria database"}, "ground_state": {"method": "r²SCAN", "program": "dft", "energy_above_hull_meV_per_atom": 26, "magnetic_order": "none"}, "notes_on_the_results": {"notes": ["The parameters are for atoms at rest. Velocities are for the γ ray of 73 keV. The splitting has the sign of eQVzz, for the ground level's tabulated quadrupole moment Q of +751 mb (Stone, IAEA, INDC(NDS)-0833, 2021). A site's number counts its element's sites in the structure's order.", "By Löwdin's projections in the DFT code, Ir1's d orbitals hold 8.14 electrons, and dxy + dx²−y² − (dxz + dyz)/2 − dz² is −0.25, with z along the axis of Vzz; Ir2's d orbitals hold 8.14 electrons, and dxy + dx²−y² − (dxz + dyz)/2 − dz² is −0.24, with z along the axis of Vzz; Ir3's d orbitals hold 8.26 electrons, and dxy + dx²−y² − (dxz + dyz)/2 − dz² is +0.12, with z along the axis of Vzz. These counts move charge from anions to cations, so they compare only between sites with like neighbours, and to about 0.03 electron. A positive imbalance makes Vzz more positive, but uneven p orbitals, which aren't counted, often outweigh it.", "The isomer shift is against Ir metal, from the density at the nucleus by a straight line that is fitted to the measured shifts of 7 sites. So few sites make the known error itself unsure, and five of them are complex ions, which we calculated in salts of our own choice."]}, "run_times": {"this_property": ["r²SCAN single point with electric field gradients (10 atoms, 2,312 k-points): 80 s on 4 vCPUs (Intel Xeon).", "r²SCAN single point with electric field gradients on a coarser k-mesh as a check (10 atoms, 1,152 k-points): 71 s on 4 vCPUs (Intel Xeon).", "r²SCAN single point (10 atoms, 576 k-points): 33 s on 4 vCPUs (AMD EPYC).", "Together these used 12 vCPU-minutes."]}}